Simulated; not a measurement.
{"formula": "CuNiSe2", "space_group": "P-1", "property": "altermagnetism and spin splitting", "method": {"name": "r²SCAN", "program": "dft", "known_error": "Its classing of a given order agreed with a second analysis for all 137 antiferromagnets in our tests, so it is as sure as the calculated order and structure."}, "notes": ["In the calculated order, spins are opposed in all of the Ni–Ni pairs at 3.29 Å and in none at 3.56 Å. The real crystal's pattern can be another.", "The remaining notes are on the crystal's structure and ground state.", "Without a U, r²SCAN can turn an insulating sulfide or selenide with moments into a metal, as r²SCAN did GaV₄S₈ in our tests, though most such metals had no gap in HSE06 either."], "caution": "The crystal's structure or ground state is in some doubt; see the notes after the results.", "structure": {"cell": {"a": 3.974, "b": 6.114, "c": 6.201, "alpha": 102.29, "beta": 95.37, "gamma": 99.6}, "sites": [["Cu", "2i", 0.0029, 0.12, 0.203], ["Ni", "2i", 0.3307, 0.5304, 0.2342], ["Se", "2i", 0.1275, 0.2844, 0.8735], ["Se", "2i", 0.4317, 0.7419, 0.6079]], "relaxed_in": "r²SCAN", "starting_structure": "a calculated one from the Alexandria database"}, "values": {"is_altermagnet": false, "largest_spin_moment_within_a_sphere_μB": 0.55}, "ground_state": {"method": "r²SCAN", "program": "dft", "energy_above_hull_meV_per_atom": 33, "magnetic_order": "antiferromagnetic"}, "notes_on_the_results": {"notes": ["It isn't an altermagnet, since a translation takes one spin's atoms to the other's, which makes the two spins' bands the same at every k-point. None of the orders that were searched is one.", "The remaining notes are on the crystal's structure and ground state.", "DFT often gives a metal weak moments that the real one lacks, so this one's may not be real."]}}